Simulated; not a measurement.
{"material": "amorphous Si₅₄B₂₁Al₁₆Y₉ oxynitride with 47% N", "nominal_atomic_percent": {"Al": 6.58, "B": 8.63, "N": 27.68, "O": 31.22, "Si": 22.19, "Y": 3.7}, "how_its_cells_were_made": "The learned potential PET-MAD-S 1.6 cooled 6 melts of about 101 atoms (starting temperature 3900 to 4300 K) at 110 to 120 K/ps, with its pressure corrected to DFT's, to 45% of their starting temperature, and then to 300 K in a few ps. VASP, in r²SCAN+rVV10 without spin, then relaxed each glass's atoms and volume at 0 K. Springs kept the hot anions from pairing. So fast a quench leaves more disorder than a real glass has, and the composition may really crystallise or unmix.", "caution": "Some of these results are doubtful; see the notes after them.", "cells": 6, "density": {"method": "The volume that VASP's r²SCAN+rVV10 gave after the learned potential's quench.", "known_error": "It was 4% from the measured density (root mean square) in 45 oxide glasses and dense films.", "g_per_cm3": 2.93}, "thermal_conductivity": {"method": "Calculated by the harmonic theory of Allen and Feldman, in r²SCAN+rVV10 without spin, by our plane-wave PAW DFT code. That relaxed each cell's atoms again at its volume, to 0.003 eV/Å, and found its force constants by perturbation theory, at 500 eV and Γ. They were interpolated to 4×4×4 wavevectors, with the long-ranged forces of the Born charges. A mode's diffusivity sums its couplings to the others by the heat flux, and we gave that sum's delta function a Gaussian's standard deviation of 1.6 to 1.7 meV, which is four spacings of the lower half of the modes. The modes have Bose–Einstein statistics, and the structure is frozen at every temperature. Anharmonicity, the long free paths of sound waves, any electrons' heat and a film's interfaces are left out.", "known_error": "It usually reads low, and it failed its check on films. For about 55 bulk oxide glasses at room temperature, it gave a median 0.8 of the measured value, and 0.65 to 1.1 for eight in ten. About a quarter of those were measured as diffusivities, which we multiplied by our own heat capacities. For 19 oxide and nitride films the median was 0.8 too, but that range was 0.5 to 1.6, and it predicted the changes between one laboratory's films no better than assuming none. In–Zn and In–Ga–Zn oxides read 0.45 to 0.75, and no oxide of Hf or Zr could be checked. Other temperatures are nearly unchecked, and the cold values can be much lower still, as Si₃N₄'s was at 100 K.", "numerical_tests": "In tests on three to fourteen oxide cells each, other k-points, a higher cutoff or HSE06 moved the value at 300 K by under 2%. Twice the atoms moved Al₂O₃'s by 2%, and SiO₂'s by −1 ± 8%. VASP's force constants, with our own sum, agreed within 3% in two cells.", "at_300_k_w_per_m_k": 0.979, "its_standard_error_over_the_cells": 0.02, "by_cell_at_300_k_w_per_m_k": {"1": 1.01, "2": 0.986, "3": 1.04, "4": 0.97, "5": 0.994, "6": 0.873}, "thermal_diffusivity_at_300_k_mm2_per_s": 0.487, "by_temperature_w_per_m_k": {"100 K": 0.42, "150 K": 0.627, "200 K": 0.781, "250 K": 0.894, "300 K": 0.979, "400 K": 1.09, "500 K": 1.17, "600 K": 1.21}}, "minimum_thermal_conductivity": {"method": "Cahill and Pohl's formula, for comparison, with the speeds of sound from Voigt's averages of VASP's r²SCAN+rVV10 elastic constants. For those a learned potential proposed how the ions follow a strain.", "known_error": "For about 75 oxides and nitrides, the value at 300 K was a median 1.0 times the measured one, and 0.7 to 1.6 for eight in ten. Such cells' Young's moduli average about a fifth under the measured ones, so the speeds are probably a tenth low.", "longitudinal_and_transverse_speeds_km_per_s": [7.36, 4.09], "at_300_k_w_per_m_k": 1.3, "at_high_temperature_w_per_m_k": 1.7}, "thermodynamics": {"method": "Our harmonic sums over the same r²SCAN+rVV10 modes of our DFT code, at constant volume.", "known_error": "They weren't checked against measurements. They leave out anharmonicity, expansion, the glass transition and the configurational entropy.", "heat_capacity_j_per_g_k": {"100 K": 0.214, "150 K": 0.358, "200 K": 0.485, "250 K": 0.594, "300 K": 0.686, "400 K": 0.825, "500 K": 0.919, "600 K": 0.983}, "vibrational_entropy_at_300_k_j_per_k_and_mole_of_atoms": 12.5, "zero_point_energy_mev_per_atom": 107.0}, "vibrations": {"method": "Our sums over the same harmonic r²SCAN+rVV10 modes and Allen–Feldman diffusivities of our DFT code, with the cells pooled. A participation ratio is 1 where all atoms share a mode's energy equally.", "known_error": "They weren't checked against measurements. In four cells of various glasses, VASP's wavenumbers agreed within about 5 cm⁻¹ (root mean square). So small a cell describes the lowest band poorly, and overstates a localised mode's participation ratio.", "columns": ["per cent of the modes", "their mean diffusivity in mm²/s", "per cent of the conductivity at 300 K", "their mean participation ratio at Γ", "per cent of the infrared intensity at Γ, by the Born charges of every cell"], "by_wavenumber_per_cm": {"0 to 100": [3.4, 0.962, 11.6, 0.17, 0.3], "100 to 200": [10.7, 0.679, 24.5, 0.37, 1.1], "200 to 300": [12.1, 0.578, 22.0, 0.44, 2.1], "300 to 400": [12.2, 0.498, 17.2, 0.46, 3.9], "400 to 500": [10.6, 0.402, 10.5, 0.44, 6.9], "500 to 600": [8.5, 0.313, 5.4, 0.38, 5.8], "600 to 700": [8.3, 0.262, 3.7, 0.32, 6.4], "700 to 800": [7.5, 0.211, 2.1, 0.28, 9.6], "800 to 900": [6.0, 0.172, 1.1, 0.19, 12.8], "900 to 1000": [6.1, 0.162, 0.8, 0.16, 14.1], "1000 to 1100": [6.1, 0.195, 0.7, 0.14, 14.1], "1100 to 1200": [3.9, 0.186, 0.3, 0.1, 7.9], "1200 to 1300": [2.1, 0.132, 0.1, 0.07, 4.6], "1300 to 1400": [1.1, 0.089, 0.0, 0.04, 3.4], "1400 to 1500": [0.9, 0.096, 0.0, 0.03, 4.1], "1500 to 1600": [0.2, 0.082, 0.0, 0.04, 0.6], "1700 to 1800": [0.2, 0.03, 0.0, 0.02, 1.0], "1800 to 1900": [0.1, 0.03, 0.0, 0.02, 0.6], "1900 to 2000": [0.1, 0.012, 0.0, 0.02, 0.3], "2000 to 2100": [0.1, 0.081, 0.0, 0.02, 0.5]}}, "dielectric_response": {"method": "Perturbation theory in r²SCAN+rVV10 by our DFT code, on a shifted 2×2×2 mesh, with the ions' part from the harmonic modes at Γ. One soft mode can dominate that part in a cell, so these are medians over every cell.", "known_error": "These weren't themselves checked against measurements. In 356 oxide cells both constants were a median 2% above those of a method in VASP, whose static constant erred by about 25% against measured oxides. That one was 1.6 to 1.8 times too high for five of nine films with much La or Zr, and only 0.4 to 0.6 of the four highest measured constants, those of Nb₂O₅, SrTa₂O₆, LaLuO₃ and a bismuth borate.", "electronic_dielectric_constant": 3.26, "static_dielectric_constant": 7.99, "mean_born_charges_e": {"Al": 2.81, "B": 2.05, "N": -2.22, "O": -1.92, "Si": 3.22, "Y": 3.62}}, "notes_on_the_results": {"caution": ["In these cells, as last relaxed in r²SCAN+rVV10 by our DFT code, boron has only two neighbours within 2 Å at 7 of 52 sites. The learned potential's fast quench often leaves such atoms, which a real glass needn't have. In r²SCAN+rVV10, cells with them typically have a harmonic mode at 1,800 to 2,100 cm⁻¹, which cells without them lack."]}, "run_times": ["r²SCAN+rVV10 relaxation, perturbation theory with a field and Allen–Feldman sums in our DFT code, 6 runs (100 to 102 atoms): 369 to 409 s each on 16 vCPUs (AMD EPYC)."]}